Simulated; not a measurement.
{"material": "amorphous Hf₀.₈Be₀.₂O₁.₁N₀.₄₇ on Si", "family": "amorphous insulators on silicon, germanium and other cubic channels", "design": {"channel": "Si", "host": "Hf", "guest": "Be", "share": 0.2, "nitrogen": 0.3}, "what": "one periodic stack of amorphous Hf₀.₈Be₀.₂O₁.₁N₀.₄₇ and Si(001), with two interfaces", "formula": "Be9Hf37N26O60Si88", "method": "A stack is periodic, with two abrupt interfaces on Si(001), and has no native oxide, interlayer, hydrogen or fixed charge. The insulator has just enough extra anions to take the electrons of the faces' cut bonds. The insulator was melted and quenched between the faces by the learned potential PET-MAD, with every mass set to 25 u, under restraints that keep the channel whole, its back bonds free of anions, the anions apart and the film unpolarised. Then r²SCAN relaxed it for up to about eight steps at one k-point, with the channel's inner planes held, and lined up the two sides by the potentials at their atoms. The insulator's edges are medians over 6 cells of the glass alone, which PET-MAD quenched and r²SCAN relaxed. They are from PBE0 with 1/ε∞ of exact exchange, in one snapshot of PET-MAD's zero-point and 300 K vibrations. The channel's edges are HSE06's at r²SCAN's lattice, with the valence edge raised as spin–orbit coupling raises r²SCAN's. The code is our DFT code, but for the channel's lattice and spin–orbit shift and the glass's ε∞, which are VASP's.", "check_against_measurements": {"summary": "This method failed its check, against internal photoemission from one group on 12 channels and photoemission from seven groups on silicon. Between channels, a change in the insulator's conduction edge over the channel's valence edge was 0.68 eV off (root mean square), where 0.5 was allowed and predicting no change gives 0.70. A change of insulator was 0.69 eV off for electrons, against 0.64, and 0.87 for holes, against 0.92. Without silica, both were about twice as far off as predicting no change. Against internal photoemission, the conduction edges of insulators other than silica lay 0.5 eV too low on silicon, on average, and 0.5 eV too high on germanium. Barriers for holes were 0.7 eV too high on average, and Al₂O₃'s and HfO₂'s on silicon 0.9 to 2.3 eV too high. Nine of the alloy channels weren't compared, SiGe among them. The channel's gap, which the barrier for electrons subtracts, is unchecked, as are the density, the permittivity and the bonds.", "properties": {}}, "caveats": ["The potential feels no long-range field, and it sets where the ions near the interface end up, and so the interface's dipole. Melting eight pairs again in r²SCAN moved their mean barriers by up to 0.7 eV, and the standard errors leave that out.", "A stack has a gap if r²SCAN gives it over 0.3 eV at its one k-point. The others are averaged in, and the mean is unsound if they are the majority.", "By our own rule, a cell is partly crystallised if its cations' strongest Bragg peak is over half a perfect crystal's. Glassy ones have 0.15 to 0.4 of it, and some lie between.", "The hybrid's gaps of these glasses can miss those of real films by about 2 eV either way. Silica's is 9.9 eV against a measured 8.9 (Afanas'ev and Stesmans, 2000)."], "against_photoemission": "This very pair wasn't compared. In the check's HfO₂ on Si, the insulator's conduction edge over the channel's valence edge is 0.65 eV below the median of 3 series of measurements (whose values span 0.1 eV), and the barrier for holes is 1.12 eV above the median of 6 series of measurements (whose values span 0.6 eV). In the check's Hf₀.₉Si₀.₁O₂ on Si, the insulator's conduction edge over the channel's valence edge is 0.25 eV below one group's measured value, and the barrier for holes is 0.63 eV above one group's measured value. Nitrogen moves the valence edge, and this design may miss by another amount.", "this_stack": {"electron_barrier_ev": 0.631, "hole_barrier_ev": 2.549, "r2scan_gap_at_one_k_point_ev": 1.285}, "mean_of_all_stacks": {"electron_barrier_ev": 1.17, "hole_barrier_ev": 2.009, "percent_with_a_gap": 80.0}, "partly_crystallised": false, "strongest_bragg_peak_of_the_cations": 0.207, "mean_atom_of_the_channel_faces": {"bonds_to_insulator_anions": 2.0, "bonds_to_insulator_cations": 0.062, "bonds_along_the_face": 0.0, "share_with_under_four_bonds": 0.0}, "largest_force_left_ev_angstrom": 0.085, "quench_ps": 14.1, "structure_from_learned_potential": {"lattice_angstrom": [[10.88, 0.0, 0.0], [0.0, 10.88, 0.0], [0.0, 0.0, 29.464]], "sites_fractional": [["Si", 0.9916, 0.9753, 0.4631], ["Si", 0.2622, 0.2714, 0.4582], ["Si", 0.0224, 0.5207, 0.471], ["Si", 0.2324, 0.7344, 0.461], ["Si", 0.5321, 0.0278, 0.4558], ["Si", 0.7437, 0.2314, 0.4635], ["Si", 0.4693, 0.4728, 0.4561], ["Si", 0.7777, 0.7726, 0.4639], ["Si", 0.1217, 0.3849, 0.4168], ["Si", 0.3769, 0.1291, 0.4146], ["Si", 0.1264, 0.8719, 0.4142], ["Si", 0.3702, 0.6244, 0.4136], ["Si", 0.6297, 0.3722, 0.4169], ["Si", 0.8832, 0.1222, 0.4177], ["Si", 0.6358, 0.8765, 0.415], ["Si", 0.8816, 0.6239, 0.4197], ["Si", 0.0009, 0.2532, 0.3711], ["Si", 0.2519, 0.0005, 0.3698], ["Si", 0.9989, 0.7479, 0.3694], ["Si", 0.2462, 0.5015, 0.368], ["Si", 0.5032, 0.2519, 0.3687], ["Si", 0.7569, 0.0027, 0.3689], ["Si", 0.502, 0.7518, 0.3705], ["Si", 0.7531, 0.5021, 0.3717], ["Si", 0.125, 0.125, 0.3231], ["Si", 0.375, 0.375, 0.3231], ["Si", 0.125, 0.625, 0.3231], ["Si", 0.375, 0.875, 0.3231], ["Si", 0.625, 0.125, 0.3231], ["Si", 0.875, 0.375, 0.3231], ["Si", 0.625, 0.625, 0.3231], ["Si", 0.875, 0.875, 0.3231], ["Si", 0.0, 0.0, 0.2769], ["Si", 0.25, 0.25, 0.2769], ["Si", 0.0, 0.5, 0.2769], ["Si", 0.25, 0.75, 0.2769], ["Si", 0.5, 0.0, 0.2769], ["Si", 0.75, 0.25, 0.2769], ["Si", 0.5, 0.5, 0.2769], ["Si", 0.75, 0.75, 0.2769], ["Si", 0.125, 0.375, 0.2308], ["Si", 0.375, 0.125, 0.2308], ["Si", 0.125, 0.875, 0.2308], ["Si", 0.375, 0.625, 0.2308], ["Si", 0.625, 0.375, 0.2308], ["Si", 0.875, 0.125, 0.2308], ["Si", 0.625, 0.875, 0.2308], ["Si", 0.875, 0.625, 0.2308], ["Si", 0.0, 0.25, 0.1846], ["Si", 0.25, 0.0, 0.1846], ["Si", 0.0, 0.75, 0.1846], ["Si", 0.25, 0.5, 0.1846], ["Si", 0.5, 0.25, 0.1846], ["Si", 0.75, 0.0, 0.1846], ["Si", 0.5, 0.75, 0.1846], ["Si", 0.75, 0.5, 0.1846], ["Si", 0.125, 0.125, 0.1385], ["Si", 0.375, 0.375, 0.1385], ["Si", 0.125, 0.625, 0.1385], ["Si", 0.375, 0.875, 0.1385], ["Si", 0.625, 0.125, 0.1385], ["Si", 0.875, 0.375, 0.1385], ["Si", 0.625, 0.625, 0.1385], ["Si", 0.875, 0.875, 0.1385], ["Si", 0.0017, 0.9975, 0.087], ["Si", 0.2529, 0.2471, 0.0943], ["Si", 0.999, 0.4999, 0.0925], ["Si", 0.2451, 0.7521, 0.0887], ["Si", 0.5003, 0.0009, 0.0921], ["Si", 0.7526, 0.2461, 0.0875], ["Si", 0.5021, 0.4951, 0.0937], ["Si", 0.7515, 0.7508, 0.093], ["Si", 0.1293, 0.3733, 0.0507], ["Si", 0.3728, 0.1234, 0.0468], ["Si", 0.1209, 0.8688, 0.0348], ["Si", 0.3731, 0.6143, 0.0491], ["Si", 0.619, 0.373, 0.0434], ["Si", 0.883, 0.126, 0.037], ["Si", 0.629, 0.8785, 0.0472], ["Si", 0.8725, 0.6232, 0.0464], ["Si", 0.0374, 0.2491, 0.9958], ["Si", 0.2326, 0.0297, 0.9941], ["Si", 0.9683, 0.7461, 0.9904], ["Si", 0.2681, 0.4726, 0.0016], ["Si", 0.4705, 0.2694, 0.9981], ["Si", 0.7703, 0.9713, 0.9945], ["Si", 0.5135, 0.7291, 0.0087], ["Si", 0.7184, 0.5288, 0.0021], ["O", 0.0521, 0.0091, 0.5127], ["Be", 0.9713, 0.728, 0.6344], ["Hf", 0.5828, 0.6367, 0.5498], ["O", 0.726, 0.5383, 0.6664], ["O", 0.4798, 0.0411, 0.8723], ["O", 0.7393, 0.1019, 0.8329], ["O", 0.9309, 0.5857, 0.6228], ["Hf", 0.926, 0.5462, 0.799], ["O", 0.1277, 0.6315, 0.4824], ["N", 0.3617, 0.4666, 0.7952], ["O", 0.5282, 0.2855, 0.5833], ["O", 0.1087, 0.888, 0.8192], ["O", 0.5817, 0.8851, 0.8025], ["N", 0.9859, 0.7826, 0.5733], ["N", 0.8126, 0.6946, 0.8285], ["N", 0.308, 0.7074, 0.7708], ["Hf", 0.6198, 0.134, 0.9038], ["Hf", 0.695, 0.0061, 0.7723], ["O", 0.2064, 0.1125, 0.8729], ["Be", 0.8074, 0.2371, 0.8432], ["O", 0.2635, 0.0804, 0.6499], ["Hf", 0.3529, 0.1145, 0.8293], ["Hf", 0.2032, 0.9046, 0.6564], ["O", 0.6108, 0.7981, 0.8876], ["O", 0.864, 0.791, 0.6676], ["N", 0.0899, 0.172, 0.7185], ["O", 0.7202, 0.5291, 0.5736], ["Be", 0.1495, 0.129, 0.5356], ["O", 0.3321, 0.8015, 0.868], ["Hf", 0.1995, 0.4705, 0.6446], ["N", 0.7969, 0.2619, 0.5164], ["O", 0.9228, 0.4916, 0.8684], ["N", 0.778, 0.0667, 0.6774], ["O", 0.3211, 0.9876, 0.7795], ["Hf", 0.4961, 0.2525, 0.7224], ["Hf", 0.6297, 0.7021, 0.8255], ["O", 0.8789, 0.8793, 0.4774], ["O", 0.2077, 0.5594, 0.5881], ["Hf", 0.9682, 0.2463, 0.7676], ["O", 0.7397, 0.712, 0.5145], ["O", 0.8461, 0.5743, 0.7372], ["N", 0.2791, 0.8186, 0.6022], ["Hf", 0.5019, 0.3851, 0.8244], ["N", 0.5007, 0.2011, 0.9465], ["O", 0.7967, 0.8498, 0.7482], ["N", 0.6007, 0.5282, 0.8529], ["Hf", 0.6225, 0.422, 0.6247], ["N", 0.3479, 0.355, 0.977], ["O", 0.9898, 0.6633, 0.9438], ["Hf", 0.4368, 0.8424, 0.7523], ["N", 0.3227, 0.5814, 0.6824], ["O", 0.6185, 0.6358, 0.9887], ["O", 0.502, 0.7834, 0.5741], ["N", 0.5676, 0.6777, 0.7497], ["Hf", 0.2133, 0.397, 0.8301], ["O", 0.5128, 0.5473, 0.5007], ["Be", 0.7748, 0.1905, 0.7073], ["O", 0.1802, 0.2211, 0.4984], ["O", 0.5034, 0.5615, 0.6066], ["Hf", 0.9219, 0.3195, 0.5655], ["O", 0.5672, 0.9699, 0.7221], ["Hf", 0.4203, 0.7211, 0.639], ["Hf", 0.9055, 0.467, 0.6797], ["Hf", 0.9305, 0.8285, 0.8016], ["O", 0.321, 0.0077, 0.9471], ["O", 0.3227, 0.3006, 0.7191], ["O", 0.1009, 0.7379, 0.6591], ["Hf", 0.1698, 0.6803, 0.7203], ["O", 0.6001, 0.7924, 0.6581], ["O", 0.3725, 0.3676, 0.4734], ["Hf", 0.4355, 0.8821, 0.911], ["O", 0.0814, 0.5193, 0.6996], ["O", 0.4882, 0.9533, 0.4991], ["N", 0.7071, 0.0052, 0.9397], ["N", 0.0473, 0.6794, 0.7824], ["Hf", 0.2997, 0.214, 0.9294], ["O", 0.5218, 0.4012, 0.6816], ["Hf", 0.389, 0.1728, 0.6092], ["Hf", 0.7816, 0.8554, 0.9088], ["Hf", 0.6091, 0.9851, 0.654], ["O", 0.2573, 0.3036, 0.6241], ["O", 0.7234, 0.284, 0.8848], ["N", 0.8593, 0.8503, 0.9721], ["Hf", 0.1042, 0.1823, 0.6432], ["O", 0.0241, 0.3612, 0.6371], ["O", 0.2004, 0.538, 0.9588], ["Be", 0.2133, 0.2394, 0.739], ["O", 0.8884, 0.9277, 0.8602], ["Be", 0.0862, 0.1952, 0.8742], ["O", 0.1026, 0.891, 0.7234], ["O", 0.957, 0.183, 0.8478], ["Be", 0.7989, 0.1376, 0.6279], ["N", 0.026, 0.9976, 0.6407], ["O", 0.1389, 0.3263, 0.8897], ["O", 0.1671, 0.559, 0.86], ["Hf", 0.9206, 0.9492, 0.6962], ["O", 0.6766, 0.1865, 0.7457], ["N", 0.0337, 0.1717, 0.5748], ["Hf", 0.7497, 0.4639, 0.8873], ["O", 0.443, 0.7848, 0.9652], ["N", 0.9261, 0.0358, 0.7746], ["O", 0.3678, 0.2943, 0.8641], ["Be", 0.8863, 0.0575, 0.8348], ["Hf", 0.7192, 0.6957, 0.7045], ["O", 0.057, 0.4018, 0.79], ["O", 0.5093, 0.1482, 0.6658], ["Hf", 0.6704, 0.1735, 0.5575], ["Hf", 0.9546, 0.984, 0.5753], ["O", 0.991, 0.3568, 0.9596], ["Hf", 0.4403, 0.5376, 0.7365], ["O", 0.809, 0.342, 0.8046], ["N", 0.3523, 0.8369, 0.6903], ["N", 0.7707, 0.2813, 0.6106], ["Hf", 0.3797, 0.9157, 0.5502], ["O", 0.2889, 0.0824, 0.5586], ["O", 0.203, 0.2074, 0.7925], ["N", 0.7744, 0.0365, 0.5865], ["O", 0.7624, 0.4924, 0.951], ["N", 0.2742, 0.7989, 0.5104], ["Hf", 0.1326, 0.0182, 0.7704], ["Hf", 0.1663, 0.7185, 0.5604], ["Hf", 0.2068, 0.7223, 0.8273], ["O", 0.5117, 0.028, 0.5935], ["N", 0.8528, 0.3129, 0.7181], ["O", 0.4764, 0.2062, 0.7923], ["O", 0.5899, 0.3998, 0.7618], ["N", 0.1477, 0.1534, 0.9715], ["Hf", 0.0563, 0.4963, 0.9222], ["Be", 0.726, 0.3316, 0.7605], ["O", 0.6273, 0.1326, 0.481], ["Hf", 0.8794, 0.6232, 0.559], ["N", 0.9672, 0.487, 0.5247]]}, "structure_after_r2scan": {"lattice_angstrom": [[10.88, 0.0, 0.0], [0.0, 10.88, 0.0], [0.0, 0.0, 29.464]], "sites_fractional": [["Si", 0.9892, 0.977, 0.4636], ["Si", 0.2602, 0.2727, 0.4598], ["Si", 0.0204, 0.5231, 0.4719], ["Si", 0.2303, 0.7342, 0.4612], ["Si", 0.5304, 0.0285, 0.4559], ["Si", 0.7403, 0.2305, 0.4642], ["Si", 0.4657, 0.4721, 0.4571], ["Si", 0.7762, 0.7774, 0.4643], ["Si", 0.1206, 0.3854, 0.4178], ["Si", 0.3745, 0.1302, 0.4158], ["Si", 0.1245, 0.8724, 0.4149], ["Si", 0.3687, 0.6237, 0.4143], ["Si", 0.6276, 0.373, 0.4181], ["Si", 0.8815, 0.1238, 0.4183], ["Si", 0.634, 0.8779, 0.4151], ["Si", 0.8796, 0.6263, 0.4208], ["Si", 0.0009, 0.2536, 0.371], ["Si", 0.2516, 0.0005, 0.3699], ["Si", 0.9982, 0.7481, 0.3695], ["Si", 0.2453, 0.501, 0.3681], ["Si", 0.5021, 0.2514, 0.3691], ["Si", 0.7569, 0.0025, 0.3688], ["Si", 0.5009, 0.751, 0.3705], ["Si", 0.752, 0.5019, 0.372], ["Si", 0.125, 0.125, 0.3231], ["Si", 0.375, 0.375, 0.3231], ["Si", 0.125, 0.625, 0.3231], ["Si", 0.375, 0.875, 0.3231], ["Si", 0.625, 0.125, 0.3231], ["Si", 0.875, 0.375, 0.3231], ["Si", 0.625, 0.625, 0.3231], ["Si", 0.875, 0.875, 0.3231], ["Si", 0.0, 0.0, 0.2769], ["Si", 0.25, 0.25, 0.2769], ["Si", 0.0, 0.5, 0.2769], ["Si", 0.25, 0.75, 0.2769], ["Si", 0.5, 0.0, 0.2769], ["Si", 0.75, 0.25, 0.2769], ["Si", 0.5, 0.5, 0.2769], ["Si", 0.75, 0.75, 0.2769], ["Si", 0.125, 0.375, 0.2308], ["Si", 0.375, 0.125, 0.2308], ["Si", 0.125, 0.875, 0.2308], ["Si", 0.375, 0.625, 0.2308], ["Si", 0.625, 0.375, 0.2308], ["Si", 0.875, 0.125, 0.2308], ["Si", 0.625, 0.875, 0.2308], ["Si", 0.875, 0.625, 0.2308], ["Si", 0.0, 0.25, 0.1846], ["Si", 0.25, 0.0, 0.1846], ["Si", 0.0, 0.75, 0.1846], ["Si", 0.25, 0.5, 0.1846], ["Si", 0.5, 0.25, 0.1846], ["Si", 0.75, 0.0, 0.1846], ["Si", 0.5, 0.75, 0.1846], ["Si", 0.75, 0.5, 0.1846], ["Si", 0.125, 0.125, 0.1385], ["Si", 0.375, 0.375, 0.1385], ["Si", 0.125, 0.625, 0.1385], ["Si", 0.375, 0.875, 0.1385], ["Si", 0.625, 0.125, 0.1385], ["Si", 0.875, 0.375, 0.1385], ["Si", 0.625, 0.625, 0.1385], ["Si", 0.875, 0.875, 0.1385], ["Si", 0.0013, 0.9976, 0.0872], ["Si", 0.2524, 0.2475, 0.0947], ["Si", 0.9988, 0.5001, 0.093], ["Si", 0.2451, 0.752, 0.0892], ["Si", 0.5, 0.0008, 0.0927], ["Si", 0.7529, 0.246, 0.0883], ["Si", 0.5014, 0.496, 0.0938], ["Si", 0.7509, 0.7514, 0.0929], ["Si", 0.1288, 0.3748, 0.0512], ["Si", 0.3726, 0.1229, 0.0475], ["Si", 0.1197, 0.8681, 0.0351], ["Si", 0.3714, 0.6147, 0.049], ["Si", 0.6196, 0.3723, 0.0441], ["Si", 0.8823, 0.1269, 0.037], ["Si", 0.6278, 0.88, 0.0471], ["Si", 0.8729, 0.6228, 0.0467], ["Si", 0.0369, 0.25, 0.9971], ["Si", 0.231, 0.0308, 0.9958], ["Si", 0.9654, 0.7466, 0.9911], ["Si", 0.2674, 0.4718, 0.0021], ["Si", 0.4695, 0.2683, 0.9994], ["Si", 0.7693, 0.9712, 0.9949], ["Si", 0.5135, 0.7296, 0.0097], ["Si", 0.7181, 0.5289, 0.0034], ["O", 0.0492, 0.0124, 0.5135], ["Be", 0.9667, 0.7299, 0.6339], ["Hf", 0.5801, 0.6398, 0.5496], ["O", 0.7207, 0.5402, 0.6675], ["O", 0.4745, 0.0428, 0.874], ["O", 0.7372, 0.1043, 0.8325], ["O", 0.9252, 0.5881, 0.623], ["Hf", 0.9236, 0.5473, 0.7997], ["O", 0.126, 0.6335, 0.4852], ["N", 0.359, 0.468, 0.7971], ["O", 0.524, 0.2871, 0.5838], ["O", 0.1073, 0.8883, 0.8197], ["O", 0.5787, 0.8902, 0.8024], ["N", 0.9832, 0.7845, 0.5744], ["N", 0.8098, 0.6972, 0.8298], ["N", 0.3085, 0.7072, 0.7713], ["Hf", 0.6169, 0.1343, 0.9043], ["Hf", 0.6906, 0.0097, 0.771], ["O", 0.2045, 0.1132, 0.8734], ["Be", 0.8006, 0.2393, 0.8435], ["O", 0.2602, 0.0818, 0.6509], ["Hf", 0.3512, 0.1158, 0.8296], ["Hf", 0.1982, 0.9059, 0.6549], ["O", 0.6078, 0.8008, 0.8879], ["O", 0.8588, 0.7955, 0.6673], ["N", 0.0855, 0.1729, 0.7188], ["O", 0.7169, 0.5322, 0.5744], ["Be", 0.1437, 0.1276, 0.5356], ["O", 0.3265, 0.801, 0.8701], ["Hf", 0.1957, 0.4714, 0.6451], ["N", 0.7933, 0.2593, 0.5177], ["O", 0.9201, 0.4921, 0.8691], ["N", 0.777, 0.0711, 0.6794], ["O", 0.3197, 0.9868, 0.7803], ["Hf", 0.4924, 0.2523, 0.722], ["Hf", 0.6265, 0.7043, 0.8261], ["O", 0.8757, 0.8841, 0.4805], ["O", 0.2072, 0.5608, 0.5891], ["Hf", 0.9642, 0.2464, 0.7682], ["O", 0.7366, 0.7161, 0.5152], ["O", 0.8441, 0.5801, 0.7378], ["N", 0.2758, 0.8177, 0.602], ["Hf", 0.5006, 0.3866, 0.8251], ["N", 0.5006, 0.198, 0.9483], ["O", 0.7953, 0.8527, 0.7486], ["N", 0.5989, 0.5311, 0.8532], ["Hf", 0.6176, 0.424, 0.6245], ["N", 0.348, 0.354, 0.9782], ["O", 0.9879, 0.6631, 0.9448], ["Hf", 0.4356, 0.845, 0.7514], ["N", 0.3192, 0.5809, 0.6833], ["O", 0.6187, 0.636, 0.9899], ["O", 0.4998, 0.7862, 0.5748], ["N", 0.5646, 0.6809, 0.7501], ["Hf", 0.2095, 0.3974, 0.8308], ["O", 0.5097, 0.5487, 0.5016], ["Be", 0.7706, 0.197, 0.7072], ["O", 0.1774, 0.2247, 0.5005], ["O", 0.4995, 0.5633, 0.6065], ["Hf", 0.9169, 0.3205, 0.5654], ["O", 0.5648, 0.9728, 0.7212], ["Hf", 0.415, 0.7208, 0.6382], ["Hf", 0.9022, 0.4712, 0.6805], ["Hf", 0.928, 0.8305, 0.8023], ["O", 0.3185, 0.0077, 0.9487], ["O", 0.319, 0.2985, 0.72], ["O", 0.095, 0.7401, 0.6593], ["Hf", 0.1701, 0.684, 0.7196], ["O", 0.5935, 0.7956, 0.6589], ["O", 0.3699, 0.3683, 0.4765], ["Hf", 0.4318, 0.8824, 0.912], ["O", 0.078, 0.5238, 0.7002], ["O", 0.4863, 0.9529, 0.4992], ["N", 0.7066, 0.0067, 0.9402], ["N", 0.0456, 0.6802, 0.7839], ["Hf", 0.2999, 0.2123, 0.9305], ["O", 0.5187, 0.4003, 0.6815], ["Hf", 0.3839, 0.1732, 0.609], ["Hf", 0.7796, 0.856, 0.9089], ["Hf", 0.6109, 0.9875, 0.6514], ["O", 0.2543, 0.3049, 0.6248], ["O", 0.7155, 0.2877, 0.8848], ["N", 0.8568, 0.8503, 0.9729], ["Hf", 0.1013, 0.1845, 0.6439], ["O", 0.0213, 0.3627, 0.6385], ["O", 0.198, 0.537, 0.9596], ["Be", 0.208, 0.2398, 0.7395], ["O", 0.8857, 0.9301, 0.8607], ["Be", 0.0837, 0.1959, 0.8748], ["O", 0.0999, 0.8944, 0.7233], ["O", 0.9533, 0.1857, 0.8487], ["Be", 0.7973, 0.1415, 0.6298], ["N", 0.0213, 0.9994, 0.6404], ["O", 0.1381, 0.3261, 0.8905], ["O", 0.1649, 0.5587, 0.8608], ["Hf", 0.9188, 0.9517, 0.6966], ["O", 0.673, 0.1919, 0.7456], ["N", 0.0259, 0.1718, 0.5764], ["Hf", 0.7471, 0.4668, 0.8882], ["O", 0.4426, 0.7853, 0.966], ["N", 0.9264, 0.0374, 0.7762], ["O", 0.3671, 0.2943, 0.8647], ["Be", 0.8838, 0.0596, 0.8346], ["Hf", 0.7167, 0.6984, 0.7042], ["O", 0.0535, 0.4019, 0.7907], ["O", 0.5061, 0.1464, 0.6654], ["Hf", 0.6639, 0.1732, 0.5589], ["Hf", 0.9461, 0.9855, 0.5757], ["O", 0.9902, 0.3563, 0.9605], ["Hf", 0.4369, 0.5399, 0.7383], ["O", 0.8045, 0.3432, 0.8049], ["N", 0.3427, 0.8328, 0.6907], ["N", 0.7663, 0.2826, 0.6114], ["Hf", 0.3766, 0.9161, 0.5495], ["O", 0.2815, 0.0806, 0.5599], ["O", 0.2, 0.2069, 0.7927], ["N", 0.7645, 0.0354, 0.591], ["O", 0.7617, 0.4901, 0.9521], ["N", 0.2718, 0.7998, 0.5108], ["Hf", 0.1315, 0.0185, 0.7712], ["Hf", 0.1618, 0.7168, 0.5598], ["Hf", 0.2058, 0.722, 0.8276], ["O", 0.5094, 0.0324, 0.5921], ["N", 0.8487, 0.3183, 0.7193], ["O", 0.4751, 0.2061, 0.7925], ["O", 0.5845, 0.4031, 0.7622], ["N", 0.1477, 0.1546, 0.9734], ["Hf", 0.0547, 0.4959, 0.9229], ["Be", 0.7227, 0.3351, 0.7602], ["O", 0.6245, 0.1327, 0.4823], ["Hf", 0.8747, 0.6261, 0.5587], ["N", 0.9645, 0.4893, 0.5259]]}, "definitions": "The barrier for holes is the channel's valence edge less the insulator's, and that for electrons is the insulator's conduction edge less the channel's. By our own rule, the glass's valence edge passes over one filled level for every 20 anions, which in oxides usually puts it 0.2 to 0.7 eV under the highest, and with nitrogen can put it further. Its conduction edge passes over up to as many empty levels that are spread over fewer than ten atoms.", "run_times": ["r²SCAN and HSE06 on the channel's crystal in our DFT code (8 atoms): 26 s on 16 vCPUs (Intel Xeon).", "melt, quench and vibrations of the glass with PET-MAD, 6 runs (108 atoms): 1,067 to 4,446 s each on 4 vCPUs (AMD EPYC, Intel Xeon).", "r²SCAN relaxation of the glass in our DFT code, 6 runs (108 atoms): 284 to 1,120 s each on 16 vCPUs (AMD EPYC, Intel Xeon).", "levels of the glass in our DFT code, once with HSE06 and twice with dielectric-dependent PBE0, 6 runs (108 atoms): 566 to 834 s each on 16 vCPUs (AMD EPYC, Intel Xeon).", "melt and quench of the insulator on the channel with PET-MAD, 10 runs (220 atoms): 476 to 1,952 s each on 16 vCPUs (AMD EPYC, Intel Xeon).", "r²SCAN relaxation of the stack in our DFT code, 10 runs (220 atoms): 134 to 892 s each on 16 vCPUs (AMD EPYC, Intel Xeon)."]}